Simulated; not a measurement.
{"material": "amorphous Si₀.₆Zr₀.₄O₂ on InAlAs₂", "family": "amorphous insulators on silicon, germanium and other cubic channels", "design": {"channel": "InAlAs2", "host": "Si", "guest": "Zr", "share": 0.4, "nitrogen": 0}, "what": "one periodic stack of amorphous Si₀.₆Zr₀.₄O₂ and InAlAs₂(001), with two interfaces", "formula": "Al24In24Zr20As40O112Si30", "method": "A stack is periodic, with two abrupt interfaces on InAlAs₂(001), and has no native oxide, interlayer, hydrogen or fixed charge. Both of the channel's faces end in Al and In. The insulator has just enough extra anions to take the electrons of the faces' cut bonds. The channel is an unstrained, ordered cell of eight atoms, and not a random alloy. The insulator was melted and quenched between the faces by the learned potential PET-MAD, with every mass set to 25 u, under restraints that keep the channel whole, its back bonds free of anions, the anions apart and the film unpolarised. Then r²SCAN relaxed it for up to about eight steps at one k-point, with the channel's inner planes held, and lined up the two sides by the potentials at their atoms. The insulator's edges are medians over 6 cells of the glass alone, which PET-MAD quenched and r²SCAN relaxed. They are from PBE0 with 1/ε∞ of exact exchange, in one snapshot of PET-MAD's zero-point and 300 K vibrations. The channel's edges are HSE06's at r²SCAN's lattice, with the valence edge raised as spin–orbit coupling raises r²SCAN's. The code is our DFT code, but for the channel's lattice and spin–orbit shift and the glass's ε∞, which are VASP's.", "check_against_measurements": {"summary": "This method failed its check, against internal photoemission from one group on 12 channels and photoemission from seven groups on silicon. Between channels, a change in the insulator's conduction edge over the channel's valence edge was 0.68 eV off (root mean square), where 0.5 was allowed and predicting no change gives 0.70. A change of insulator was 0.69 eV off for electrons, against 0.64, and 0.87 for holes, against 0.92. Without silica, both were about twice as far off as predicting no change. Against internal photoemission, the conduction edges of insulators other than silica lay 0.5 eV too low on silicon, on average, and 0.5 eV too high on germanium. Barriers for holes were 0.7 eV too high on average, and Al₂O₃'s and HfO₂'s on silicon 0.9 to 2.3 eV too high. Nine of the alloy channels weren't compared, SiGe among them. The channel's gap, which the barrier for electrons subtracts, is unchecked, as are the density, the permittivity and the bonds.", "properties": {}}, "caveats": ["The potential feels no long-range field, and it sets where the ions near the interface end up, and so the interface's dipole. Melting eight pairs again in r²SCAN moved their mean barriers by up to 0.7 eV, and the standard errors leave that out.", "A stack has a gap if r²SCAN gives it over 0.3 eV at its one k-point. The others are averaged in, and the mean is unsound if they are the majority.", "By our own rule, a cell is partly crystallised if its cations' strongest Bragg peak is over half a perfect crystal's. Glassy ones have 0.15 to 0.4 of it, and some lie between.", "The hybrid's gaps of these glasses can miss those of real films by about 2 eV either way. Silica's is 9.9 eV against a measured 8.9 (Afanas'ev and Stesmans, 2000)."], "this_stack": {"electron_barrier_ev": 1.59, "hole_barrier_ev": 4.788, "r2scan_gap_at_one_k_point_ev": 1.693}, "mean_of_all_stacks": {"electron_barrier_ev": 2.456, "hole_barrier_ev": 3.929, "percent_with_a_gap": 100.0}, "partly_crystallised": false, "strongest_bragg_peak_of_the_cations": 0.201, "mean_atom_of_the_channel_faces": {"bonds_to_insulator_anions": 2.25, "bonds_to_insulator_cations": 0.188, "bonds_along_the_face": 0.0, "share_with_under_four_bonds": 0.312}, "largest_force_left_ev_angstrom": 0.1, "quench_ps": 13.8, "structure_from_learned_potential": {"lattice_angstrom": [[11.771, 0.0, 0.0], [0.0, 11.771, 0.0], [0.0, 0.0, 33.156]], "sites_fractional": [["Al", 0.0423, 0.0649, 0.4607], ["In", 0.2462, 0.2446, 0.4218], ["Al", 0.9568, 0.5203, 0.4505], ["In", 0.2066, 0.7394, 0.4365], ["Al", 0.4896, 0.0079, 0.4643], ["In", 0.7437, 0.2463, 0.4241], ["Al", 0.4664, 0.5666, 0.4601], ["In", 0.7271, 0.7343, 0.4419], ["As", 0.0935, 0.3854, 0.3995], ["As", 0.4067, 0.1164, 0.3977], ["As", 0.0965, 0.8923, 0.3988], ["As", 0.3727, 0.6332, 0.3989], ["As", 0.5955, 0.3805, 0.397], ["As", 0.9001, 0.1115, 0.3995], ["As", 0.6073, 0.8839, 0.4026], ["As", 0.8805, 0.6337, 0.3959], ["Al", 0.9973, 0.2473, 0.3542], ["In", 0.2522, 0.9963, 0.3561], ["Al", 0.0028, 0.7561, 0.3541], ["In", 0.2455, 0.497, 0.3551], ["Al", 0.5034, 0.2488, 0.3527], ["In", 0.7502, 0.993, 0.3564], ["Al", 0.5018, 0.7542, 0.3565], ["In", 0.7448, 0.4947, 0.355], ["As", 0.1142, 0.125, 0.3106], ["As", 0.3858, 0.375, 0.3106], ["As", 0.1142, 0.625, 0.3106], ["As", 0.3858, 0.875, 0.3106], ["As", 0.6142, 0.125, 0.3106], ["As", 0.8858, 0.375, 0.3106], ["As", 0.6142, 0.625, 0.3106], ["As", 0.8858, 0.875, 0.3106], ["Al", 0.0, 0.0, 0.2663], ["In", 0.25, 0.25, 0.2663], ["Al", 0.0, 0.5, 0.2663], ["In", 0.25, 0.75, 0.2663], ["Al", 0.5, 0.0, 0.2663], ["In", 0.75, 0.25, 0.2663], ["Al", 0.5, 0.5, 0.2663], ["In", 0.75, 0.75, 0.2663], ["As", 0.1142, 0.375, 0.2219], ["As", 0.3858, 0.125, 0.2219], ["As", 0.1142, 0.875, 0.2219], ["As", 0.3858, 0.625, 0.2219], ["As", 0.6142, 0.375, 0.2219], ["As", 0.8858, 0.125, 0.2219], ["As", 0.6142, 0.875, 0.2219], ["As", 0.8858, 0.625, 0.2219], ["Al", 0.0, 0.25, 0.1775], ["In", 0.25, 0.0, 0.1775], ["Al", 0.0, 0.75, 0.1775], ["In", 0.25, 0.5, 0.1775], ["Al", 0.5, 0.25, 0.1775], ["In", 0.75, 0.0, 0.1775], ["Al", 0.5, 0.75, 0.1775], ["In", 0.75, 0.5, 0.1775], ["As", 0.1142, 0.125, 0.1331], ["As", 0.3858, 0.375, 0.1331], ["As", 0.1142, 0.625, 0.1331], ["As", 0.3858, 0.875, 0.1331], ["As", 0.6142, 0.125, 0.1331], ["As", 0.8858, 0.375, 0.1331], ["As", 0.6142, 0.625, 0.1331], ["As", 0.8858, 0.875, 0.1331], ["Al", 0.0027, 0.0032, 0.0868], ["In", 0.2519, 0.2493, 0.0886], ["Al", 0.9896, 0.5064, 0.0911], ["In", 0.25, 0.7532, 0.0891], ["Al", 0.51, 0.993, 0.0916], ["In", 0.7524, 0.2476, 0.0841], ["Al", 0.5034, 0.4898, 0.0896], ["In", 0.7522, 0.7476, 0.0903], ["As", 0.1116, 0.3854, 0.0478], ["As", 0.3924, 0.1139, 0.0512], ["As", 0.1041, 0.8654, 0.044], ["As", 0.4125, 0.6361, 0.0503], ["As", 0.5957, 0.3585, 0.0389], ["As", 0.9084, 0.1397, 0.0377], ["As", 0.6187, 0.8738, 0.0466], ["As", 0.8931, 0.6333, 0.0457], ["Al", 0.0262, 0.2941, 0.9889], ["In", 0.263, 0.9796, 0.0104], ["Al", 0.0302, 0.7547, 0.9788], ["In", 0.237, 0.5449, 0.02], ["Al", 0.4761, 0.1954, 0.991], ["In", 0.7934, 0.9652, 0.0108], ["Al", 0.5127, 0.7735, 0.9886], ["In", 0.7216, 0.5264, 0.0164], ["O", 0.1415, 0.6938, 0.6136], ["O", 0.2844, 0.2079, 0.8988], ["O", 0.4512, 0.4248, 0.4748], ["Si", 0.327, 0.3749, 0.7498], ["Si", 0.1127, 0.5422, 0.5058], ["Zr", 0.261, 0.9964, 0.8127], ["O", 0.2432, 0.5132, 0.8332], ["O", 0.0045, 0.3639, 0.7348], ["O", 0.6305, 0.4616, 0.52], ["O", 0.7777, 0.3971, 0.6904], ["Zr", 0.7787, 0.6834, 0.6186], ["Zr", 0.3908, 0.2466, 0.6767], ["O", 0.8553, 0.4174, 0.5533], ["Si", 0.4718, 0.9791, 0.6645], ["O", 0.3937, 0.0818, 0.494], ["O", 0.571, 0.8206, 0.7432], ["O", 0.6085, 0.6221, 0.901], ["O", 0.7651, 0.2826, 0.6113], ["O", 0.19, 0.9882, 0.8664], ["O", 0.5564, 0.0984, 0.9647], ["Si", 0.1493, 0.9079, 0.5213], ["O", 0.0919, 0.8407, 0.5585], ["O", 0.9453, 0.4051, 0.6272], ["Zr", 0.1859, 0.7557, 0.7667], ["Si", 0.0548, 0.718, 0.5765], ["Si", 0.4319, 0.8583, 0.7482], ["O", 0.9833, 0.6222, 0.9573], ["O", 0.7786, 0.6486, 0.4967], ["Si", 0.6536, 0.7664, 0.781], ["O", 0.7165, 0.2427, 0.9098], ["O", 0.0046, 0.978, 0.6622], ["O", 0.2615, 0.2519, 0.5128], ["Zr", 0.708, 0.2562, 0.6769], ["O", 0.8412, 0.0753, 0.6181], ["Si", 0.3836, 0.2114, 0.8661], ["O", 0.1791, 0.3742, 0.5705], ["Zr", 0.9052, 0.7222, 0.7148], ["O", 0.1974, 0.3631, 0.7674], ["O", 0.5494, 0.2535, 0.5186], ["O", 0.0812, 0.6163, 0.5447], ["O", 0.4587, 0.5235, 0.854], ["O", 0.3568, 0.3206, 0.8378], ["O", 0.016, 0.4469, 0.4945], ["Si", 0.8479, 0.1187, 0.7313], ["Si", 0.488, 0.7902, 0.5965], ["O", 0.987, 0.4623, 0.825], ["O", 0.2526, 0.8203, 0.5032], ["O", 0.7444, 0.9812, 0.949], ["O", 0.9184, 0.4937, 0.8948], ["O", 0.8158, 0.4481, 0.4669], ["Si", 0.5119, 0.3849, 0.5158], ["Si", 0.2672, 0.1162, 0.5025], ["O", 0.6568, 0.3973, 0.8575], ["O", 0.4169, 0.9174, 0.7043], ["O", 0.2687, 0.2997, 0.6427], ["Zr", 0.8871, 0.8834, 0.9208], ["Si", 0.3023, 0.7429, 0.9596], ["O", 0.9433, 0.1451, 0.7639], ["O", 0.7703, 0.7688, 0.7533], ["Zr", 0.9605, 0.6518, 0.8473], ["O", 0.8281, 0.982, 0.7277], ["O", 0.4557, 0.8216, 0.55], ["O", 0.2134, 0.815, 0.8216], ["O", 0.3753, 0.7188, 0.6107], ["O", 0.0443, 0.1835, 0.628], ["O", 0.6044, 0.6443, 0.7924], ["Zr", 0.5677, 0.0083, 0.8334], ["Zr", 0.1189, 0.3346, 0.623], ["O", 0.1893, 0.6838, 0.9801], ["Si", 0.8031, 0.1654, 0.5834], ["O", 0.2901, 0.5073, 0.9117], ["O", 0.6329, 0.6711, 0.9792], ["O", 0.4087, 0.6595, 0.496], ["O", 0.3601, 0.8329, 0.991], ["O", 0.7533, 0.2331, 0.4898], ["O", 0.2374, 0.855, 0.6563], ["O", 0.8998, 0.8435, 0.9823], ["O", 0.5517, 0.8696, 0.9513], ["O", 0.3968, 0.0897, 0.6575], ["O", 0.7973, 0.6214, 0.8369], ["Zr", 0.1499, 0.835, 0.8822], ["Si", 0.9849, 0.3945, 0.868], ["O", 0.0592, 0.8452, 0.9356], ["Si", 0.2585, 0.7313, 0.6362], ["O", 0.0906, 0.6165, 0.4644], ["Zr", 0.1008, 0.2062, 0.7522], ["O", 0.5104, 0.2335, 0.8829], ["O", 0.7748, 0.5418, 0.9498], ["O", 0.1193, 0.4663, 0.6708], ["O", 0.2098, 0.0277, 0.5348], ["Si", 0.8284, 0.4109, 0.5995], ["O", 0.5503, 0.2896, 0.6679], ["O", 0.6186, 0.061, 0.4825], ["O", 0.9376, 0.3947, 0.9668], ["O", 0.8964, 0.6221, 0.666], ["O", 0.4829, 0.9039, 0.6245], ["O", 0.5925, 0.0012, 0.8909], ["O", 0.4074, 0.3943, 0.5494], ["O", 0.7527, 0.5186, 0.6133], ["Si", 0.7015, 0.6586, 0.9367], ["Zr", 0.6992, 0.8992, 0.7063], ["O", 0.1134, 0.4015, 0.8852], ["O", 0.4175, 0.6586, 0.9586], ["O", 0.2049, 0.9257, 0.7534], ["O", 0.262, 0.0592, 0.9567], ["O", 0.0496, 0.6629, 0.7956], ["O", 0.3598, 0.2619, 0.9698], ["O", 0.3546, 0.7481, 0.7536], ["O", 0.6037, 0.0105, 0.6776], ["Si", 0.2241, 0.5313, 0.694], ["O", 0.4003, 0.0942, 0.8399], ["Si", 0.1885, 0.5167, 0.8794], ["O", 0.9343, 0.5687, 0.7383], ["O", 0.3734, 0.2519, 0.7375], ["O", 0.6943, 0.112, 0.8259], ["Si", 0.6068, 0.9894, 0.94], ["O", 0.2771, 0.6354, 0.6706], ["O", 0.1333, 0.2441, 0.9592], ["O", 0.7253, 0.18, 0.731], ["O", 0.6461, 0.8614, 0.8154], ["O", 0.1793, 0.1339, 0.7962], ["O", 0.0523, 0.9395, 0.4892], ["O", 0.9704, 0.809, 0.8662], ["O", 0.4319, 0.943, 0.7872], ["O", 0.9928, 0.1934, 0.4795], ["O", 0.9293, 0.2738, 0.8631], ["O", 0.6152, 0.7357, 0.603], ["Si", 0.6505, 0.1629, 0.5121], ["Zr", 0.1461, 0.9469, 0.6949], ["Zr", 0.4543, 0.5357, 0.9175], ["Si", 0.611, 0.3199, 0.8956], ["O", 0.5511, 0.4039, 0.9292], ["Zr", 0.905, 0.3063, 0.5084], ["O", 0.2837, 0.7819, 0.9143], ["O", 0.6953, 0.1237, 0.5572], ["O", 0.4528, 0.8673, 0.4724], ["Zr", 0.065, 0.4903, 0.772], ["Si", 0.9541, 0.0964, 0.647], ["O", 0.1541, 0.1168, 0.7065], ["O", 0.9206, 0.7187, 0.589], ["Si", 0.7125, 0.5306, 0.4875], ["Zr", 0.9321, 0.4599, 0.6883], ["O", 0.8872, 0.0287, 0.8891], ["O", 0.114, 0.6315, 0.8798], ["Zr", 0.8066, 0.1569, 0.869], ["O", 0.1905, 0.106, 0.4605], ["O", 0.8915, 0.1646, 0.6855], ["O", 0.2346, 0.48, 0.5071], ["Zr", 0.647, 0.5613, 0.8431], ["O", 0.3237, 0.4393, 0.7056], ["O", 0.0554, 0.7983, 0.7194], ["O", 0.7809, 0.7493, 0.9157], ["O", 0.6171, 0.5813, 0.4545], ["Si", 0.367, 0.4526, 0.8267], ["Si", 0.9132, 0.5134, 0.9445], ["O", 0.9073, 0.1986, 0.5558], ["Si", 0.2566, 0.1922, 0.9469], ["O", 0.7768, 0.7943, 0.6705], ["Si", 0.2757, 0.3741, 0.5356], ["Si", 0.3967, 0.7915, 0.5069], ["O", 0.1793, 0.5835, 0.7372], ["O", 0.4012, 0.4551, 0.7796]]}, "structure_after_r2scan": {"lattice_angstrom": [[11.771, 0.0, 0.0], [0.0, 11.771, 0.0], [0.0, 0.0, 33.156]], "sites_fractional": [["Al", 0.0273, 0.0964, 0.4635], ["In", 0.2432, 0.2593, 0.421], ["Al", 0.9482, 0.5383, 0.4512], ["In", 0.2079, 0.7367, 0.4307], ["Al", 0.4626, 0.0457, 0.4657], ["In", 0.736, 0.2392, 0.4236], ["Al", 0.4553, 0.5885, 0.4593], ["In", 0.7207, 0.75, 0.4406], ["As", 0.0862, 0.3929, 0.4003], ["As", 0.3967, 0.124, 0.3979], ["As", 0.0911, 0.8932, 0.3997], ["As", 0.3729, 0.6323, 0.3947], ["As", 0.5935, 0.3814, 0.3996], ["As", 0.899, 0.1135, 0.4004], ["As", 0.5972, 0.8923, 0.402], ["As", 0.8713, 0.6417, 0.3953], ["Al", 0.9971, 0.2494, 0.3543], ["In", 0.2475, 0.993, 0.3562], ["Al", 0.003, 0.7557, 0.3539], ["In", 0.2417, 0.4938, 0.354], ["Al", 0.5051, 0.252, 0.3531], ["In", 0.7484, 0.9906, 0.3561], ["Al", 0.5039, 0.7568, 0.355], ["In", 0.7422, 0.4931, 0.3557], ["As", 0.1142, 0.125, 0.3106], ["As", 0.3858, 0.375, 0.3106], ["As", 0.1142, 0.625, 0.3106], ["As", 0.3858, 0.875, 0.3106], ["As", 0.6142, 0.125, 0.3106], ["As", 0.8858, 0.375, 0.3106], ["As", 0.6142, 0.625, 0.3106], ["As", 0.8858, 0.875, 0.3106], ["Al", 0.0, 0.0, 0.2663], ["In", 0.25, 0.25, 0.2663], ["Al", 0.0, 0.5, 0.2663], ["In", 0.25, 0.75, 0.2663], ["Al", 0.5, 0.0, 0.2663], ["In", 0.75, 0.25, 0.2663], ["Al", 0.5, 0.5, 0.2663], ["In", 0.75, 0.75, 0.2663], ["As", 0.1142, 0.375, 0.2219], ["As", 0.3858, 0.125, 0.2219], ["As", 0.1142, 0.875, 0.2219], ["As", 0.3858, 0.625, 0.2219], ["As", 0.6142, 0.375, 0.2219], ["As", 0.8858, 0.125, 0.2219], ["As", 0.6142, 0.875, 0.2219], ["As", 0.8858, 0.625, 0.2219], ["Al", 0.0, 0.25, 0.1775], ["In", 0.25, 0.0, 0.1775], ["Al", 0.0, 0.75, 0.1775], ["In", 0.25, 0.5, 0.1775], ["Al", 0.5, 0.25, 0.1775], ["In", 0.75, 0.0, 0.1775], ["Al", 0.5, 0.75, 0.1775], ["In", 0.75, 0.5, 0.1775], ["As", 0.1142, 0.125, 0.1331], ["As", 0.3858, 0.375, 0.1331], ["As", 0.1142, 0.625, 0.1331], ["As", 0.3858, 0.875, 0.1331], ["As", 0.6142, 0.125, 0.1331], ["As", 0.8858, 0.375, 0.1331], ["As", 0.6142, 0.625, 0.1331], ["As", 0.8858, 0.875, 0.1331], ["Al", 0.0028, 0.0026, 0.0868], ["In", 0.2516, 0.2495, 0.0895], ["Al", 0.991, 0.5057, 0.0909], ["In", 0.2508, 0.7516, 0.0894], ["Al", 0.509, 0.9933, 0.0914], ["In", 0.7525, 0.2469, 0.0847], ["Al", 0.5027, 0.4903, 0.0892], ["In", 0.753, 0.7469, 0.0903], ["As", 0.113, 0.384, 0.0475], ["As", 0.3907, 0.1149, 0.051], ["As", 0.1033, 0.862, 0.0438], ["As", 0.4116, 0.636, 0.0486], ["As", 0.5933, 0.3536, 0.0386], ["As", 0.9086, 0.1406, 0.0374], ["As", 0.6173, 0.8716, 0.0461], ["As", 0.8943, 0.6327, 0.0448], ["Al", 0.0253, 0.2916, 0.9898], ["In", 0.2623, 0.979, 0.0105], ["Al", 0.0299, 0.7549, 0.9788], ["In", 0.2378, 0.5419, 0.0179], ["Al", 0.4749, 0.1953, 0.9912], ["In", 0.7904, 0.9669, 0.0112], ["Al", 0.5104, 0.7714, 0.9885], ["In", 0.7233, 0.5204, 0.0183], ["O", 0.1246, 0.7222, 0.6136], ["O", 0.2792, 0.207, 0.8985], ["O", 0.4356, 0.4505, 0.4773], ["Si", 0.3054, 0.3838, 0.7508], ["Si", 0.0984, 0.5683, 0.5073], ["Zr", 0.2469, 0.0048, 0.8115], ["O", 0.2422, 0.5172, 0.8357], ["O", 0.9776, 0.3747, 0.7351], ["O", 0.6135, 0.4927, 0.5226], ["O", 0.7512, 0.4063, 0.6901], ["Zr", 0.758, 0.6994, 0.6198], ["Zr", 0.364, 0.2573, 0.6783], ["O", 0.8338, 0.4426, 0.5554], ["Si", 0.4679, 0.0011, 0.661], ["O", 0.3755, 0.1187, 0.4988], ["O", 0.5582, 0.8071, 0.7469], ["O", 0.6076, 0.6142, 0.9017], ["O", 0.7421, 0.2977, 0.6117], ["O", 0.1775, 0.9925, 0.8647], ["O", 0.5528, 0.096, 0.9647], ["Si", 0.1322, 0.9361, 0.5235], ["O", 0.067, 0.8712, 0.5601], ["O", 0.9199, 0.4208, 0.6292], ["Zr", 0.1683, 0.7655, 0.7661], ["Si", 0.0347, 0.7464, 0.5771], ["Si", 0.4255, 0.8584, 0.7464], ["O", 0.9806, 0.6245, 0.9558], ["O", 0.7568, 0.6786, 0.4995], ["Si", 0.6438, 0.7628, 0.7845], ["O", 0.7117, 0.2319, 0.9097], ["O", 0.9746, 0.9871, 0.6639], ["O", 0.2396, 0.281, 0.5203], ["Zr", 0.6783, 0.2647, 0.6769], ["O", 0.8212, 0.0881, 0.6153], ["Si", 0.3769, 0.2115, 0.8656], ["O", 0.1655, 0.409, 0.5766], ["Zr", 0.8797, 0.7384, 0.7156], ["O", 0.1749, 0.3736, 0.7672], ["O", 0.5366, 0.2838, 0.5227], ["O", 0.0596, 0.648, 0.544], ["O", 0.4578, 0.5158, 0.8555], ["O", 0.3504, 0.3199, 0.8367], ["O", 0.0049, 0.4691, 0.497], ["Si", 0.8089, 0.1304, 0.7339], ["Si", 0.4717, 0.8118, 0.5953], ["O", 0.983, 0.4617, 0.8253], ["O", 0.2373, 0.8503, 0.5092], ["O", 0.7413, 0.9797, 0.9485], ["O", 0.9154, 0.4929, 0.8953], ["O", 0.8049, 0.4775, 0.4709], ["Si", 0.4965, 0.4144, 0.5187], ["Si", 0.2473, 0.1478, 0.5072], ["O", 0.6567, 0.387, 0.8575], ["O", 0.4558, 0.9145, 0.7009], ["O", 0.2379, 0.2995, 0.6446], ["Zr", 0.8814, 0.8819, 0.9216], ["Si", 0.301, 0.7457, 0.958], ["O", 0.9124, 0.1536, 0.7639], ["O", 0.7597, 0.7703, 0.7576], ["Zr", 0.9531, 0.6518, 0.8509], ["O", 0.7742, 0.996, 0.7334], ["O", 0.445, 0.8333, 0.5483], ["O", 0.2091, 0.821, 0.8201], ["O", 0.3587, 0.7466, 0.6124], ["O", 0.0143, 0.1977, 0.633], ["O", 0.5964, 0.6398, 0.7961], ["Zr", 0.5586, 0.0106, 0.8344], ["Zr", 0.0924, 0.3478, 0.6245], ["O", 0.1877, 0.6863, 0.9779], ["Si", 0.7859, 0.1844, 0.5825], ["O", 0.2871, 0.507, 0.9137], ["O", 0.6299, 0.6683, 0.9793], ["O", 0.3853, 0.6918, 0.4891], ["O", 0.3595, 0.8339, 0.9897], ["O", 0.7378, 0.26, 0.4898], ["O", 0.224, 0.8655, 0.6631], ["O", 0.8977, 0.8444, 0.9819], ["O", 0.5508, 0.866, 0.9506], ["O", 0.3715, 0.0943, 0.6646], ["O", 0.7937, 0.6169, 0.8371], ["Zr", 0.1449, 0.838, 0.8823], ["Si", 0.9821, 0.394, 0.8685], ["O", 0.0559, 0.8461, 0.935], ["Si", 0.2415, 0.7482, 0.6377], ["O", 0.0812, 0.633, 0.4639], ["Zr", 0.0715, 0.2164, 0.7548], ["O", 0.5056, 0.2287, 0.8811], ["O", 0.7734, 0.5381, 0.9503], ["O", 0.0963, 0.4765, 0.6716], ["O", 0.1888, 0.0574, 0.5385], ["Si", 0.8034, 0.4278, 0.6012], ["O", 0.5209, 0.3009, 0.6664], ["O", 0.5967, 0.0976, 0.4796], ["O", 0.9397, 0.395, 0.9671], ["O", 0.8673, 0.6353, 0.6674], ["O", 0.4695, 0.9336, 0.6195], ["O", 0.5858, 0.0012, 0.8912], ["O", 0.3933, 0.4245, 0.5528], ["O", 0.727, 0.5347, 0.6155], ["Si", 0.6995, 0.6539, 0.9375], ["Zr", 0.6562, 0.9109, 0.7059], ["O", 0.1103, 0.4025, 0.8857], ["O", 0.4156, 0.6611, 0.9559], ["O", 0.1841, 0.9372, 0.7535], ["O", 0.2563, 0.0551, 0.9557], ["O", 0.0399, 0.6673, 0.7976], ["O", 0.3575, 0.258, 0.9689], ["O", 0.3332, 0.7603, 0.7463], ["O", 0.599, 0.0437, 0.6711], ["Si", 0.2039, 0.5403, 0.6932], ["O", 0.3891, 0.0953, 0.8384], ["Si", 0.1856, 0.5181, 0.8813], ["O", 0.9163, 0.5839, 0.7384], ["O", 0.3521, 0.2605, 0.7389], ["O", 0.6878, 0.1086, 0.8251], ["Si", 0.6032, 0.9874, 0.9404], ["O", 0.2581, 0.6388, 0.6672], ["O", 0.1301, 0.2414, 0.9591], ["O", 0.6935, 0.2046, 0.7335], ["O", 0.6297, 0.8599, 0.818], ["O", 0.1568, 0.1403, 0.7965], ["O", 0.0386, 0.9689, 0.4901], ["O", 0.9661, 0.81, 0.8664], ["O", 0.4185, 0.9487, 0.783], ["O", 0.9734, 0.2237, 0.4807], ["O", 0.9265, 0.2733, 0.8632], ["O", 0.5957, 0.7549, 0.6047], ["Si", 0.6334, 0.1925, 0.5117], ["Zr", 0.1178, 0.9585, 0.6965], ["Zr", 0.4529, 0.529, 0.9193], ["Si", 0.6079, 0.3115, 0.8956], ["O", 0.55, 0.3951, 0.9294], ["Zr", 0.8862, 0.3362, 0.5095], ["O", 0.2813, 0.7889, 0.9129], ["O", 0.6804, 0.1426, 0.5551], ["O", 0.4303, 0.9047, 0.4732], ["Zr", 0.0439, 0.5027, 0.7713], ["Si", 0.9237, 0.1058, 0.6483], ["O", 0.1228, 0.1282, 0.7091], ["O", 0.9023, 0.7403, 0.592], ["Si", 0.6982, 0.5577, 0.4897], ["Zr", 0.9032, 0.4721, 0.6896], ["O", 0.8821, 0.0255, 0.8877], ["O", 0.1109, 0.633, 0.881], ["Zr", 0.8037, 0.154, 0.8678], ["O", 0.1754, 0.1374, 0.4643], ["O", 0.8493, 0.164, 0.6862], ["O", 0.2214, 0.5106, 0.512], ["Zr", 0.6456, 0.5518, 0.8447], ["O", 0.3016, 0.4462, 0.7058], ["O", 0.0321, 0.8122, 0.7216], ["O", 0.7797, 0.7434, 0.9155], ["O", 0.6058, 0.5996, 0.4544], ["Si", 0.3621, 0.4532, 0.8277], ["Si", 0.9118, 0.513, 0.9453], ["O", 0.8917, 0.2274, 0.5575], ["Si", 0.2529, 0.1888, 0.9469], ["O", 0.7479, 0.809, 0.6734], ["Si", 0.26, 0.4046, 0.5407], ["Si", 0.3766, 0.8206, 0.5056], ["O", 0.162, 0.5945, 0.7363], ["O", 0.3851, 0.4611, 0.7796]]}, "definitions": "The barrier for holes is the channel's valence edge less the insulator's, and that for electrons is the insulator's conduction edge less the channel's. By our own rule, the glass's valence edge passes over one filled level for every 20 anions, which in oxides usually puts it 0.2 to 0.7 eV under the highest, and with nitrogen can put it further. Its conduction edge passes over up to as many empty levels that are spread over fewer than ten atoms.", "run_times": ["r²SCAN and HSE06 on the channel's crystal in our DFT code (8 atoms): 322 s on 16 vCPUs (Intel Xeon).", "melt, quench and vibrations of the glass with PET-MAD, 6 runs (105 atoms): 914 to 1,838 s each on 4 vCPUs (AMD EPYC, Intel Xeon).", "r²SCAN relaxation of the glass in our DFT code, 6 runs (105 atoms): 167 to 313 s each on 16 vCPUs (AMD EPYC).", "levels of the glass in our DFT code, once with HSE06 and twice with dielectric-dependent PBE0, 6 runs (105 atoms): 193 to 270 s each on 16 vCPUs (AMD EPYC).", "melt and quench of the insulator on the channel with PET-MAD, 10 runs (250 atoms): 1,016 to 1,370 s each on 16 vCPUs (AMD EPYC).", "r²SCAN relaxation of the stack in our DFT code, 10 runs (250 atoms): 243 to 719 s each on 16 vCPUs (AMD EPYC, Intel Xeon)."]}